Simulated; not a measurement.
{"formula": "SrCuSb2", "space_group": "P4/nmm", "property": "electric field gradients and quadrupole couplings", "method": {"name": "r²SCAN+rVV10", "program": "dft", "known_error": "In our tests on 74 crystals, 83 quadrupole couplings of various elements lay typically 10% from the measured ones, and within 25% four times in five, though small ones can be far off."}, "notes": ["The gradients are for atoms at rest. Vzz is the tensor's principal value of largest size. A coupling is the size of eQVzz/h, for the isotope's tabulated quadrupole moment Q (Stone, IAEA, INDC(NDS)-0833, 2021). A site's number counts its element's sites in the structure's order.", "Spin–orbit coupling is left out, which can move the gradients at and beside Sb. In our tests it moved some heavy elements' by next to nothing, and Bi's in Bi₂Se₃ by over half."], "caution": "Some of these results are doubtful; see the notes after them.", "structure": {"origin_choice": 2, "cell": {"a": 4.4, "c": 10.706}, "sites": [["Sr", "2c", 0.25, 0.25, 0.2466], ["Cu", "2a", 0.75, 0.25, 0], ["Sb", "2b", 0.75, 0.25, 0.5], ["Sb", "2c", 0.25, 0.25, 0.8693]], "relaxed_in": "r²SCAN+rVV10", "starting_structure": "a calculated one from the Alexandria database"}, "values": {"sites": {"Sr": {"Vzz_1e21_V_per_m2": 0.25, "asymmetry": 0.0, "isotope": "87Sr", "quadrupole_coupling_size_MHz": 1.82, "highest_NQR_line_MHz": 0.303}, "Cu": {"Vzz_1e21_V_per_m2": -0.06, "asymmetry": 0.0, "Vzz_axis": "along c", "isotope": "63Cu", "quadrupole_coupling_size_MHz": 0.293, "highest_NQR_line_MHz": 0.147}, "Sb1": {"Vzz_1e21_V_per_m2": -42.1, "asymmetry": 0.0, "isotope": "121Sb", "quadrupole_coupling_size_MHz": 552, "highest_NQR_line_MHz": 166}, "Sb2": {"Vzz_1e21_V_per_m2": 5.91, "asymmetry": 0.0, "isotope": "121Sb", "quadrupole_coupling_size_MHz": 77.6, "highest_NQR_line_MHz": 23.3}}}, "ground_state": {"method": "r²SCAN+rVV10", "program": "dft", "energy_above_hull_meV_per_atom": 26, "magnetic_order": "none"}, "notes_on_the_results": {"notes": ["At Cu, a coarser mesh of k-points changes the gradient by 46%.", "By Löwdin's projections, Cu's d orbitals hold 9.75 electrons, and dxy + dx²−y² − (dxz + dyz)/2 − dz² is −0.01, with z along the axis of Vzz. These counts move charge from anions to cations, so they compare only between sites with like neighbours, and to about 0.03 electron. A positive imbalance makes Vzz more positive, but uneven p orbitals, which aren't counted, often outweigh it.", "At Sr, Sb1 and Sb2, a coarser mesh of k-points may change the gradient by up to a quarter, or by 0.04 × 10²¹ V/m² where it is small."]}, "run_times": {"this_property": ["r²SCAN+rVV10 single point with electric field gradients, 2 runs (8 atoms): 14 s (968 k-points) and 16 s (1,960 k-points) on 16 vCPUs (AMD EPYC).", "r²SCAN+rVV10 single point (8 atoms, 432 k-points): 27 s on 4 vCPUs (AMD EPYC).", "Together these used 9.8 vCPU-minutes."]}}